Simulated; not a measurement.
{"formula": "Sc3TiCo4", "space_group": "P4/mmm", "property": "electric field gradients and quadrupole couplings", "method": {"name": "r²SCAN", "program": "dft", "known_error": "In our tests on 74 crystals, none a known magnet or with a U, 83 quadrupole couplings lay typically 10% from the measured ones, but small ones can be far off, and in four salts with nearly degenerate d orbitals Fe's Mössbauer splittings were mostly 1.6 to 3 times too large."}, "notes": ["The gradients are for atoms at rest. Vzz is the tensor's principal value of largest size. A coupling is the size of eQVzz/h, for the isotope's tabulated quadrupole moment Q (Stone, IAEA, INDC(NDS)-0833, 2021). A site's number counts its element's sites in the structure's order.", "The gradients are those of the magnetic state, whose order, uneven filling of the orbitals or slight distortion can give a site a gradient or an asymmetry that the structure's symmetry forbids. Where it makes a site's atoms differ, the largest is given. An NQR line leaves out the hyperfine field of that order, which would split it.", "The remaining notes are on the crystal's structure and ground state.", "r²SCAN puts the magnetic metals Cr, Fe and Co too low in energy beside many of their compounds, so one that has been made can seem unstable, most of all where that element is among its competing phases.", "r²SCAN can give a metal moments that are too large, or that the real one lacks, and can choose the wrong order."], "caution": "Some of these results are doubtful; see the notes after them.", "values": {"sites": {"Sc1": {"Vzz_1e21_V_per_m2": -0.66, "asymmetry": 0.0, "Vzz_axis": "along c", "isotope": "45Sc", "quadrupole_coupling_size_MHz": 3.49, "highest_NQR_line_MHz": 0.747}, "Sc2": {"Vzz_1e21_V_per_m2": -0.63, "asymmetry": 0.0, "Vzz_axis": "along c", "isotope": "45Sc", "quadrupole_coupling_size_MHz": 3.34, "highest_NQR_line_MHz": 0.716}, "Ti": {"Vzz_1e21_V_per_m2": 1.2, "asymmetry": 0.0, "isotope": "49Ti", "quadrupole_coupling_size_MHz": 7.15, "highest_NQR_line_MHz": 1.53}, "Co1": {"Vzz_1e21_V_per_m2": 1.42, "asymmetry": 0.0, "isotope": "59Co", "quadrupole_coupling_size_MHz": 14.4, "highest_NQR_line_MHz": 3.09}, "Co2": {"Vzz_1e21_V_per_m2": -1.63, "asymmetry": 0.0, "isotope": "59Co", "quadrupole_coupling_size_MHz": 16.5, "highest_NQR_line_MHz": 3.54}}}, "structure": {"cell": {"a": 3.09, "c": 12.489}, "sites": [["Sc", "1a", 0, 0, 0], ["Sc", "2g", 0, 0, 0.2527], ["Ti", "1b", 0, 0, 0.5], ["Co", "2h", 0.5, 0.5, 0.1285], ["Co", "2h", 0.5, 0.5, 0.389]], "relaxed_in": "r²SCAN", "starting_structure": "a calculated one from the Alexandria database"}, "ground_state": {"method": "r²SCAN", "program": "dft", "energy_above_hull_meV_per_atom": 3, "magnetic_order": "ferrimagnetic"}, "notes_on_the_results": {"notes": ["At Ti, Co1 and Co2, a coarser mesh of k-points may change the gradient by up to a quarter, or by 0.04 × 10²¹ V/m² where it is small."]}, "run_times": {"this_property": ["r²SCAN single point with electric field gradients, 2 runs (8 atoms, spin-polarised): 51 s (1,536 k-points) and 83 s (3,380 k-points) on 16 vCPUs (AMD EPYC)."]}}